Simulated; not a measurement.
{"formula": "Cs3Ce3ThTe8", "space_group": "R-3m", "property": "electric field gradients and quadrupole couplings", "method": {"name": "r²SCAN+rVV10", "program": "dft", "known_error": "In our tests on 74 crystals, none a known magnet or with a U, 83 quadrupole couplings lay typically 10% from the measured ones, but small ones can be far off, and in four salts with nearly degenerate d orbitals Fe's Mössbauer splittings were mostly 1.6 to 3 times too large."}, "notes": ["The gradients are for atoms at rest. Vzz is the tensor's principal value of largest size. A coupling is the size of eQVzz/h, for the isotope's tabulated quadrupole moment Q (Stone, IAEA, INDC(NDS)-0833, 2021). A site's number counts its element's sites in the structure's order.", "Spin–orbit coupling is left out, which can move the gradients at and beside Ce, Th and Te. In our tests it moved some heavy elements' by next to nothing, and Bi's in Bi₂Se₃ by over half.", "We haven't compared a gradient at Th with measurement, so the known error doesn't cover it.", "The gradients are those of the magnetic state, whose order, uneven filling of the orbitals or slight distortion can give a site a gradient or an asymmetry that the structure's symmetry forbids. Where it makes a site's atoms differ, the largest is given. An NQR line leaves out the hyperfine field of that order, which would split it.", "The remaining notes are on the crystal's structure and ground state.", "r²SCAN leaves the 4f electron of trivalent Ce at the Fermi level, which can make an insulator a metal. A partly filled 4f shell has several states in r²SCAN, and a calculation can end in one that is up to 0.1 eV per atom above the lowest.", "r²SCAN+rVV10 can choose the wrong magnetic order, or give one to a crystal that really has none."], "caution": "The crystal's structure or ground state is in some doubt; see the notes after the results.", "values": {"sites": {"Cs": {"Vzz_1e21_V_per_m2": -7.91, "asymmetry": 0.46, "Vzz_axis": "along c", "isotope": "133Cs", "quadrupole_coupling_size_MHz": 0.656, "highest_NQR_line_MHz": 0.138}, "Ce": {"Vzz_1e21_V_per_m2": null}, "Th": {"Vzz_1e21_V_per_m2": 4.96, "asymmetry": 0.0, "isotope": "229Th", "quadrupole_coupling_size_MHz": 373, "highest_NQR_line_MHz": 112}, "Te1": {"Vzz_1e21_V_per_m2": 1.41, "asymmetry": 0.0}, "Te2": {"Vzz_1e21_V_per_m2": 1.14, "asymmetry": 0.22}}}, "structure": {"cell": {"a": 9.251, "c": 26.944}, "sites": [["Cs", "9d", 0.5, 0, 0.5], ["Ce", "9e", 0.5, 0, 0], ["Th", "3a", 0, 0, 0], ["Te", "6c", 0, 0, 0.268], ["Te", "18h", 0.164, 0.836, 0.0647]], "relaxed_in": "r²SCAN+rVV10", "starting_structure": "a calculated one from the Alexandria database"}, "ground_state": {"method": "r²SCAN+rVV10", "program": "dft", "energy_above_hull_meV_per_atom": 10, "magnetic_order": "ferromagnetic", "kind_of_order_is_decided_in_this_method": false}, "notes_on_the_results": {"notes": ["In 10²¹ V/m², Vzz comes out as +1.79 (asymmetry 0.22) at Ce. That isn't given as a value, since the f shell may be partly filled, and this calculation can't be relied on for which of its orbitals are filled.", "The remaining notes are on the crystal's structure and ground state.", "The magnetic order is undecided, since the lowest states are too close to rank with confidence.", "The magnetic order is in doubt, since the runs that ranked the orders may have filled the orbitals differently.", "Beside the open 4f shell of trivalent Ce, the gap in r²SCAN+rVV10 usually opens at the 4f levels, and one of this size was typically a third of HSE06's in our tests."]}, "run_times": {"this_property": ["r²SCAN+rVV10 single point with electric field gradients (15 atoms, 4×4×4 k-mesh, spin-polarised): 1.9 min on 16 vCPUs (Intel Xeon)."]}}